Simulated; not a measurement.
{"formula": "Ni3Ge", "space_group": "Pm-3m", "property": "vacancy", "of": {"defect": "Ge vacancy", "charge": 0}, "method": {"name": "r²SCAN supercell, relaxed in a fixed cell", "program": "dft", "known_error": "In 25 pure metals the vacancy's energy was 0.3 eV from the measured one on average and up to 1.1 eV off; no alloy or metallic compound was checked, and of magnetic compounds only two oxides, whose O vacancies were 0.3 and 0.9 eV too high."}, "notes": ["Those differ slightly, which adds to the error of any difference between the runs, and can by itself fail a check.", "It is in a supercell of 64 atoms that repeats every 10.0 Å.", "In the compound the chemical potential of Ge is at most its element's, and wherever it is lower, the vacancy costs less by as much."], "caution": "Some of these results are doubtful; see the notes after them.", "values": {"formation_energy_with_its_atom_put_in_its_element_eV": 2.93, "the_same_with_no_atom_moved_eV": 3.04, "element_as": "Ge (space group Fd-3m)", "change_of_net_moment_muB": null}, "structure": {"cell": {"a": 3.533}, "sites": [["Ni", "3c", 0, 0.5, 0.5], ["Ge", "1a", 0, 0, 0]], "relaxed_in": "r²SCAN", "starting_structure": "a calculated one from the Materials Project"}, "ground_state": {"method": "r²SCAN", "program": "dft", "energy_above_hull_meV_per_atom": 0, "magnetic_order": "none"}, "notes_on_the_results": {"notes": ["Relaxing moves the nearest atoms: 12 Ni by 0.04 Å inwards on average.", "A learned potential (PET-OMat) gave DFT its first guess, and found no other low minimum by pushing the atoms around this vacancy.", "It came out with a moment of 6.7 μB, which isn't settled, since r²SCAN gives false moments to some non-magnetic metals.", "The remaining notes are on the crystal's structure and ground state.", "Learned potentials relaxed some other structures of this formula and put them higher, and DFT didn't calculate them, so one may still be lower."]}, "run_times": {"this_property": ["The learned potential PET-OMat, relaxations of a supercell with a vacancy (63 atoms, 1 defect position): 32 s on 16 vCPUs (AMD EPYC).", "r²SCAN relaxation in a fixed cell, 3 runs (3×3×3 k-mesh, 4 steps): from 16 s (64 atoms) to 44 s (63 atoms, spin-polarised) on 16 vCPUs (AMD EPYC), summing to 83 s.", "r²SCAN single point, 4 runs (63 atoms, spin-polarised): from 29 s (3×3×3 k-mesh) to 1.8 min (6×6×6 k-mesh) on 16 vCPUs (AMD EPYC), summing to 3.4 min.", "r²SCAN single point, 2 runs (4 atoms): 5 s (432 k-points) and 10 s (3,456 k-points) on 4 vCPUs (AMD EPYC).", "r²SCAN single point, with its SCF unconverged, 2 runs (63 atoms, 3×3×3 k-mesh, spin-polarised): 41 to 58 min each on 16 vCPUs.", "r²SCAN single point, 2 runs (63 atoms, 3×3×3 k-mesh, spin-polarised): 32 to 58 min each on 32 vCPUs (Intel Xeon).", "Together these used 76 vCPU-hours.", "Its runs, timed or not, include those on the perfect crystal, but not any shared ones behind its element's energy."]}}